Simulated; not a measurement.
{"formula": "MgWO4", "space_group": "P2/c", "property": "relaxed structure and ground state", "method": {"name": "revPBE+D3", "program": "dft", "in_general": "The crystal is relaxed with density functional theory in a plane-wave PAW code, using revPBE+D3, with spin. That is revPBE, a GGA functional, with the D3(BJ) correction for dispersion forces. DFT starts from a learned potential's guess (PET-MAD or PET-OMat) where that lies near the starting structure, and from the starting structure too where the guess goes far. A few collinear magnetic orders are tried wherever a moment survives, and the relaxation keeps the starting symmetry unless such an order lowers it. All this is at 0 K, for perfectly ordered crystals, without zero-point energy, spin–orbit coupling or a Hubbard U."}, "structure": {"cell": {"a": 4.698, "b": 5.714, "c": 4.945, "beta": 90.53}, "sites": [["Mg", "2e", 0, 0.1725, 0.25], ["W", "2f", 0.5, 0.6822, 0.25], ["O", "4g", 0.2433, 0.1221, 0.5992], ["O", "4g", 0.2821, 0.3932, 0.0629]], "relaxed_in": "revPBE+D3", "starting_structure": "a measured one from the Crystallography Open Database", "before_relaxation": {"space_group": "P2/c", "cell": {"a": 4.695, "b": 5.683, "c": 4.937, "beta": 90.93}, "sites": [["Mg", "2e", 0, 0.175, 0.25], ["W", "2f", 0.5, 0.6818, 0.25], ["O", "4g", 0.245, 0.123, 0.599], ["O", "4g", 0.28, 0.394, 0.065]]}}, "values": {"volume_Å3_per_atom": 11.06, "density_g_per_cm3": 6.81, "formation_energy_eV_per_atom": -2.369, "band_gap_eV": 3.37, "least_direct_gap_eV": 3.44, "magnetic_order": "none"}, "measured": ["Measured at an unlisted temperature: a = 4.695 Å, b = 5.683 Å, c = 4.937 Å and β = 90.93° (Zeitschrift für Kristallographie 207, 193, 1993; COD 9013903). The relaxed volume is 0.8% larger. In the measured cell, the relaxed fractional coordinates put every atom within 0.02 Å of its measured place."], "notes_on_the_results": {"notes": ["Relaxed MgWO₄: space group P2/c, 12 atoms in the primitive cell, 11.06 Å³ per atom, 6.81 g/cm³", "Neighbours: Mg has 6 O (2 at 2.06, 2 at 2.08 and 2 at 2.17 Å) [MgO₆ octahedron, angles 78 to 104°]. W has 6 O (2 at 1.80, 2 at 1.91 and 2 at 2.15 Å) [WO₆ octahedron, uneven bonds, angles 75 to 103°]. O1 has 1 W at 1.80 Å and 2 Mg at 2.08 and 2.17 Å. O2 has 2 W at 1.91 and 2.15 Å and 1 Mg at 2.06 Å. The shortest Mg–Mg distance is 3.16 Å, W–W 3.23 Å and Mg–W 3.49 Å.", "Formation energy: −2.369 eV per atom, from hcp Mg (space group P6_3/mmc), bcc W (space group Im-3m) and O₂ molecules.", "Magnetism: no moments survive from a start with parallel spins.", "Band gap (revPBE+D3): 3.37 eV, indirect, from the zone-boundary point k = (0.5, 0, 0) to the zone-boundary point k = (0, 0.5, 0). The least direct gap is 3.44 eV, at the zone-boundary point k = (0, 0.5, 0). Here k is in the reciprocal axes of the conventional cell."]}, "run_times": {"this_calculation": ["revPBE+D3 single point, 2 runs (12 atoms): 7 s (300 k-points) and 10 s (72 k-points, spin-polarised) on 4 vCPUs (Intel Xeon).", "revPBE+D3 relaxation (12 atoms, 72 k-points, 7 steps): 17 s on 4 vCPUs (Intel Xeon).", "revPBE+D3 single point with band energies, 3 runs (12 atoms, 72 k-points): from 4 s (bands at 20 k-points) to 12 s (bands at 9 k-points) on 4 vCPUs (Intel Xeon), summing to 27 s.", "s-dftd3, D3 dispersion energies at several volumes (12 atoms): 1 s on 4 vCPUs (AMD EPYC).", "Together these used 4.1 vCPU-minutes."]}}